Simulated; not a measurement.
{"formula": "Zn5TeSe4", "space_group": "I-4m2", "property": "self-trapping of a carrier as a small polaron", "of": {"carrier": "electron"}, "method": {"name": "r²SCAN supercell at one k-point, searched from several distortions in PBEsol, with the carrier's self-interaction avoided by taking its energy from an orbital of the distorted, neutral cell and its forces from a run with a twentieth of it", "program": "VASP 6.6.1, with our DFT code for the permittivities", "known_error": "In 34 cases in oxides and halides, of which only three were free holes, it agreed with measurement on whether a carrier traps itself."}, "notes": ["A starting distortion around a single atom was calculated for Zn, and for no other element.", "Only a few of the crystal's bonds and sites were distorted, so a trap elsewhere isn't ruled out.", "The values leave out spin–orbit coupling.", "The remaining notes are on the crystal's structure and ground state.", "The gap in r²SCAN is typically 20 to 30% too narrow, by our tests.", "With spin–orbit coupling a gap in r²SCAN is usually too narrow, so it needn't be nearer the real one than the gap without."], "values": {"trapping_energy_eV": 0.0}, "structure": {"cell": {"a": 4.078, "c": 28.681}, "sites": [["Zn", "2a", 0, 0, 0], ["Zn", "4e", 0, 0, 0.1937], ["Zn", "4e", 0, 0, 0.4033], ["Te", "2c", 0, 0.5, 0.25], ["Se", "4f", 0, 0.5, 0.0483], ["Se", "4f", 0, 0.5, 0.6451]], "relaxed_in": "r²SCAN", "starting_structure": "a calculated one from the Materials Project"}, "ground_state": {"method": "r²SCAN", "program": "our DFT code", "energy_above_hull_meV_per_atom": 15, "magnetic_order": "none"}, "notes_on_the_results": {"notes": ["The supercell has 90 atoms, and its images lie 12.2 Å apart. In that cell, at one mean-value k-point, away from Γ, VASP relaxed four starting distortions with PBEsol, in which none bound the electron, and then the likeliest of them with r²SCAN. In r²SCAN, at that k-point, the undistorted cell's lowest empty orbital is 47% on Zn, 45% on Se and 7% on Te, counting only what lies within spheres about the atoms, which would miss much of it if it is s-like.", "No self-trapped electron was found. From the likeliest starting structure it spread too far to count as localised in both functionals, even when the forces that it exerts on the atoms were artificially increased. So the trapping energy is given as 0. A large polaron, wider than the cell, isn't ruled out."]}, "run_times": {"this_property": ["Our DFT code, r²SCAN single point (10 atoms, 49 k-points): 7 s on 4 vCPUs (Intel Xeon 6975P-C).", "Our DFT code, r²SCAN DFPT Γ-point phonons, permittivity and Born charges with their ground state (10 atoms, 81 k-points, 392-point k-mesh for the density and further k-points of its own for the field's response): 68 s on 16 vCPUs (AMD EPYC)."]}}